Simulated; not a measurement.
{"formula": "BaAl2O(BO3)2", "space_group": "R32", "property": "doping limits", "method": {"name": "r²SCAN supercells of the charged native defects, at one k-point, corrected for their size, and set against HSE06's band edges", "program": "VASP 6.6.1, with our DFT code for the band edges and the permittivity, and pydefect 0.10.1 for the correction", "known_error": "Where two crystals' limits differed by 0.75 eV or more, the one with the lower value had reached the higher measured carrier density in 26 of 26 p-type pairs, mostly against three oxides, and 36 of 47 n-type ones, and in wide gaps the limits can be too hopeful by 0.7 eV or more."}, "notes": ["A limit is the Fermi level at which the first of these native defects costs nothing, and says nothing of whether a dopant dissolves or is shallow.", "The remaining notes are on the crystal's structure and ground state.", "The gap in r²SCAN is typically 20 to 30% too narrow, by our tests."], "caution": "Some of these results are doubtful; see the notes after them.", "structure": {"cell": {"a": 5.022, "c": 24.519}, "sites": [["Ba", "3a", 0, 0, 0], ["Al", "6c", 0, 0, 0.4315], ["B", "6c", 0, 0, 0.2632], ["O", "3b", 0, 0, 0.5], ["O", "18f", 0.0269, 0.5748, 0.9328]], "relaxed_in": "r²SCAN", "starting_structure": "a calculated one from the Materials Project"}, "values": {"host_band_gap_eV": 6.39, "p_type_limit_above_valence_band_eV": 1.67, "n_type_limit_below_conduction_band_eV": 0.58, "growth_for_these_limits": "the best for each doping", "are_only_lower_bounds": true}, "ground_state": {"method": "r²SCAN", "program": "our DFT code", "energy_above_hull_meV_per_atom": 18, "magnetic_order": "none"}, "notes_on_the_results": {"notes": ["The limits are from vacancies of Ba, Al, B and O; the vacancy of a whole BO₃ ion; interstitial Ba, Al, B and O; the antisites O on Ba, O on Al, O on B, Ba on O, Al on O, Al on Ba and B on O. Net charges are in brackets, with any spin. With its electrons paired, each is taken at its usual charges, or, if it has none, at growing charges of both signs, up to one that is too great for it, and beyond 4 only as far as its ions' full charges lead. Unpaired electrons are tried where one of those states has a level for them. A listed state needn't be the defect's stable one anywhere in the gap, and at a high charge may include carriers that the host traps beside it. No molecular ion was calculated as an interstitial. The supercell has 48 atoms, and its images lie 10.0 Å apart. There, at one mean-value k-point, away from Γ, VASP relaxed 119 defect structures with PBEsol, and then, with r²SCAN, each defect's best at each charge that it held. A relaxation stops, often at its first step in the second functional, once it is predicted to gain under 4 meV more in the first or 8 meV in the second, and that gain is counted. One that runs out of steps may have up to 50 meV left. The size correction (after Kumagai and Oba) uses a static permittivity of 4.9 to 6.2 by axis.", "Aligned by the mean electrostatic potential, HSE06's valence-band top lies 0.82 eV below r²SCAN's, and its conduction-band bottom 0.31 eV above r²SCAN's, whose gap is 5.26 eV with the supercell's settings. The chemical potentials are bounded by the crystal's competing phases, calculated in our DFT code with r²SCAN at 0 K, and by O₂ at 1000 K and 1 bar, with free energies from CODATA and the NIST-JANAF tables. Any lower form of its own formula is ignored. These energies put the crystal 18 meV per atom above its competing phases of other formulas, which is within the functional's error, so it is taken as level with them, which narrows the chemical potentials' range or fixes them.", "p-type limit: 1.67 eV, counted from the valence-band top into the gap. With the Fermi level there, interstitial Ba (2+) costs nothing. This is with chemical potentials, counted from the elements at 0 K, of −5.92 eV for Ba, −6.62 eV for Al, −5.04 eV for B and −1.10 eV for O, in equilibrium with O₂ gas at 1000 K and 1 bar, solid Al₂O₃ from the Materials Project, solid Ba₇Al₆₄O₁₀₃ from the Materials Project and solid Ba₆Al₄(B₆O₁₃)(B₆O₁₄)(BO₃)₂.", "In that growth, with the Fermi level at the valence-band top, the formation energies, in the order in which the donors would pin it, are −3.34 eV for interstitial Ba (2+), −0.77 eV for Ba on O (4+), 0.15 eV for the O vacancy (2+), 0.46 eV for Ba on O (3+, spin 1/2), 0.63 eV for the BO₃ vacancy (3+), 1.53 eV for Ba on O (2+), 4.64 eV for Al on O (3+), 5.46 eV for B on O (3+), 2.87 eV for the O vacancy (+, spin 1/2), 3.23 eV for Al on Ba (+), 6.61 eV for Al on O (2+, spin 1/2), 6.80 eV for B on O (2+, spin 1/2), 4.85 eV for O on B (+), 5.74 eV for O on Al (+, spin 1), 6.62 eV for Ba on O (+, spin 1/2), 8.86 eV for B on O (+) and 9.34 eV for Al on O (+). For the BO₃ vacancy (2+), interstitial Al (3+), interstitial B (3+), a lower form of Al on O (3+), Al on O (5+), a lower form of Al on O (2+, spin 1/2), Al on O (4+), a lower form of Al on Ba (+), a lower form of B on O (3+) and B on O (5+) there is only a rough estimate from PBEsol, by which each would pin the Fermi level later. Interstitial Ba (2+) has 9 O at 2.66 to 3.12 Å, 1 B at 2.85 Å and 3 Al at 3.24 Å.", "n-type limit: 0.58 eV, counted from the conduction-band bottom into the gap. With the Fermi level there, the Ba vacancy (2−) costs nothing. This is with chemical potentials, counted from the elements at 0 K, of −2.66 eV for Ba, −1.73 eV for Al, −0.15 eV for B and −4.36 eV for O, in equilibrium with solid Al₂O₃ from the Materials Project, solid Ba₇Al₆₄O₁₀₃ from the Materials Project, solid Ba₆Al₄(B₆O₁₃)(B₆O₁₄)(BO₃)₂ and solid B₆O from the Materials Project.", "In that growth, with the Fermi level at the conduction-band bottom, the formation energies, in the order in which the acceptors would pin it, are −1.15 eV for the Ba vacancy (2−), −0.59 eV for interstitial O (2−), 1.02 eV for the B vacancy (3−), 1.84 eV for the Al vacancy (3−), 3.92 eV for B on O (3−), 2.77 eV for B on O (2−, spin 1/2), 5.59 eV for O on B (4−, spin 1/2), 3.19 eV for the B vacancy (2−, spin 1/2), 3.32 eV for the Al vacancy (2−, spin 1/2), 5.14 eV for Al on O (3−), 5.74 eV for O on B (3−), 5.87 eV for O on Al (3−), 2.22 eV for interstitial O (−, spin 1/2), 4.71 eV for Al on O (2−, spin 1/2), 5.01 eV for O on Ba (2−), 3.12 eV for B on O (−, spin 1), 7.11 eV for O on Al (2−, spin 1/2), 7.92 eV for O on B (2−, spin 1/2), 5.03 eV for Al on O (−), 6.84 eV for Ba on O (−, spin 1/2), 8.55 eV for O on Ba (−, spin 1/2), 10.13 eV for O on B (−) and 10.20 eV for O on Al (−). Where a defect costs more at a greater charge, by these energies it never takes that charge with the Fermi level in the gap. For a lower form of O on Ba (2−), O on Ba (4−), O on Al (5−), O on B (5−), Ba on O (2−), Ba on O (4−) and a lower form of B on O (3−) there is only a rough estimate from PBEsol, by which each would pin the Fermi level later. Around the Ba vacancy (2−), its 12 nearest O (at first 2.75 to 3.27 Å away) move about 0.1 Å outwards.", "HSE06 often falls short in a gap this wide. DD-RSH-CAM, a hybrid whose exact exchange follows the crystal's screening in r²SCAN, puts the band edges 9.2 eV apart, by our DFT code and without spin–orbit coupling. In oxides that is often 0.5 eV or more too wide. With its edges in place of HSE06's, the same defects would give a p-type limit of 3.72 eV and an n-type limit of 1.38 eV. That can't be trusted across so large a difference, but the limits from HSE06 are probably too hopeful.", "O on Ba (2+), O on Al (3+), O on Al (2+), O on B (3+), O on B (2+) and Al on Ba (2+) are left out, since each doesn't hold that charge here, and takes electrons from the valence band or from distant atoms. Whether a defect holds a charge was tested only in PBEsol or r²SCAN, so a state that is left out might be held with the Fermi level between r²SCAN's band edge and HSE06's. A hole or an electron in a wide orbital that is made of a band's own states is taken to move with that band's edge from r²SCAN to HSE06. The formation energies above include that change, which is 0.31 eV for Ba on O (−, spin 1/2)."]}, "run_times": {"this_property": ["Our DFT code, r²SCAN single point (12 atoms, 64 k-points): 7 s on 4 vCPUs (AMD EPYC).", "Our DFT code, HSE06 single point with band energies (12 atoms, 32 k-points, bands at 1 k-point): 22 s on 16 vCPUs (AMD EPYC).", "Our DFT code, r²SCAN single point with band energies (12 atoms, 108 k-points, bands at 4 k-points): 10 s on 4 vCPUs (AMD EPYC).", "Our DFT code, r²SCAN DFPT Γ-point phonons, permittivity and Born charges with their ground state (12 atoms, 64 k-points, further k-points of its own for the field's response): 19 s on 16 vCPUs (AMD EPYC).", "pydefect, finite-size charge corrections, 162 runs: 2 to 5 s each on 4 vCPUs, summing to 7.0 min.", "Our DFT code, r²SCAN DFPT permittivity and Born charges with their ground state (12 atoms, 64 k-points, further k-points of its own for the field's response): 9 s on 16 vCPUs (AMD EPYC).", "Our DFT code, RPA@r²SCAN dielectric matrix at one q-point with its ground state (12 atoms, 4 k-points, 745 empty bands, 150 eV screening cutoff): 13 s on 16 vCPUs (AMD EPYC).", "Our DFT code, DD-RSH-CAM single point (12 atoms, 32 k-points): 20 s on 16 vCPUs (AMD EPYC).", "Our DFT code, DD-RSH-CAM's screened stand-in single point with band energies (12 atoms, 32 k-points, bands at 1 k-point): 25 s on 16 vCPUs (AMD EPYC).", "Its runs, timed or not, include those on the perfect crystal, and any on an element, but not those behind its hull of competing phases."]}}